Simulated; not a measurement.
{"material": "amorphous SiO₂/largely crystalline HfO₂ with an oxide layer of 50% Ho and 50% W", "family": "dipole layers between amorphous silica and largely crystalline hafnia", "design": {"dopant": "W", "codopant": "Ho", "share": 50}, "added_cations_1e14_per_cm2": {"Ho": 3.63, "W": 3.63}, "method": "Learned potentials made this structure. NEP89 quenched the two films, and PET-MAD relaxed them, and then, with every mass set to 25 u, melted the middle of the stack at 5000 K, held it at 3200 K for 4.5 ps, cooled it to 1400 K in 9 ps and then to 100 K, and relaxed it. r²SCAN in our DFT code at 500 eV (PAW, Γ point, dipole correction) then relaxed it for up to 12 steps, towards 0.12 eV/Å. Atoms tagged 0 stayed where the potentials put them, and those tagged 2 moved as one body. The undoped stacks' and crystalline oxides' values were calculated beforehand in our DFT code, with the same PAW files. A threshold shift is the vacuum step of a blank, which is the same stack with a layer of HfO₂, less this stack's. The learned potential is poor for open 4f shells, so it melted Y in place of Ho, and only the DFT relaxation tells the two apart. There Ho is trivalent, with its 4f electrons held in the core, so their levels are left out of the gap.", "check_against_measurements": "This method missed its check: for six elements, differences between mean shifts were 0.32 V off, where 0.25 was allowed and predicting no change gives 0.44. That supports a large change's direction, and not its size. The other quantities are unchecked. No measured shift was compared for Ho. No measured shift was compared for W.", "limits": "There is no silicon channel, gate metal or fixed charge, and the layer was put at the interface by hand. The potentials have no explicit long-range electrostatics. PET-MAD's energies favour large dipoles more than r²SCAN's do, so it probably exaggerates differences between layers. The slab's free faces can set its gap. The melt's height is fixed by an assumed volume for each oxide, which the added thickness mostly repeats.", "note": "This is one small glass. Its step scatters from glass to glass by 0.6 to 1.2 V, depending on the layer, so only the mean of many is a prediction. A state's shares are as our DFT code divides it among the atoms, and another division would give other shares.", "caution": "Some of these results are doubtful; see the notes after them.", "zero_of_the_shifts": "The blank only adds HfO₂ to HfO₂, which should shift nothing, yet its vacuum step lies 0.26 ± 0.05 V from that of the stack with no layer, for an unknown cause. So the zero of these shifts is unsure by about that much, and those from the blank were mostly more negative than the measured ones. This layer's mean shift is negative from the blank and positive from the stack with no layer, so the calculation doesn't show which way it moves a threshold.", "threshold_shift_of_all_cells_V": {"mean": -0.226, "standard_error": 0.082, "cells": 126, "mean_from_the_stack_with_no_layer": 0.037}, "r2SCAN": {"vacuum_step_hafnia_less_silica_eV": -0.868, "slab_gap_eV": 3.012, "highest_filled_state_shares": {"O": 0.96, "Si": 0.0, "Hf": 0.04, "W": 0.0, "Ho": 0.0}, "lowest_empty_state_shares": {"O": 0.38, "Si": 0.0, "Hf": 0.05, "W": 0.56, "Ho": 0.01}, "threshold_shift_V": -0.108, "largest_force_left_eV_per_angstrom": 0.459, "dopants": {"Ho": {"effective_coordination_number": 5.73, "oxygen_bond_angstrom": 2.256, "share_of_its_oxygens_on_Si": 0.13, "share_of_its_oxygens_on_Hf": 0.65}, "W": {"effective_coordination_number": 4.83, "oxygen_bond_angstrom": 1.854, "share_of_its_oxygens_on_Si": 0.14, "share_of_its_oxygens_on_Hf": 0.62}}, "Si_O_Si_bridges": 43, "oxygens_on_one_Si": 10, "O_O_bonds": 0}, "structure_from_the_learned_potentials": {"cell_angstrom": [10.5, 10.5, 30.0], "elements": "O O O O O O Si O Si Si Si O O O O O Si Si Si O O O O O O Si Si Si O O O Si O O O O Si O O O O Si O O O O Si Si O O Si Si O O Si O O O O O Si Si Si Si O O O Si O O O Si O O Hf O O Hf O Hf O O O Hf O Hf O O O O Hf O Hf Hf Hf Hf O O O O O O Hf O O O Hf O Hf O O O O Hf O O Hf Hf O O O Hf O O Hf O Hf O O O Hf Hf O O O Hf Hf O O O O Hf O O O W O O W O Ho Ho O O O Ho Ho O O O O O W O O O W O O O", "tags": "10111001101101000101001001100010000101111001000010001111001111100101010121112212222122111221211121121122211112112222121221122112211122122111222111111111111111111111111111", "positions_angstrom": [[7.784, 2.32, 10.174], [5.072, 6.774, 6.472], [6.472, 4.154, 14.067], [8.845, 4.384, 14.82], [10.454, 2.653, 13.651], [7.881, 7.636, 6.135], [1.552, 8.604, 6.478], [7.765, 10.333, 9.556], [3.189, 5.912, 9.673], [4.148, 9.952, 6.31], [7.038, 2.107, 11.609], [4.489, 6.95, 9.913], [2.979, 3.093, 6.38], [2.508, 9.711, 11.631], [3.766, 5.393, 8.202], [9.77, 1.144, 8.567], [4.413, 2.364, 6.611], [2.861, 5.234, 12.467], [8.202, 1.289, 8.971], [3.121, 4.815, 10.885], [1.189, 4.68, 7.961], [5.832, 3.13, 6.303], [0.257, 0.613, 12.189], [2.469, 7.542, 7.342], [9.342, 5.638, 5.414], [9.458, 9.55, 15.558], [0.909, 9.861, 11.429], [9.357, 4.074, 5.861], [6.7, 7.83, 8.327], [0.802, 9.751, 7.341], [1.592, 6.415, 9.598], [0.252, 5.694, 8.822], [4.373, 0.968, 5.763], [9.897, 6.681, 7.822], [2.63, 5.498, 5.879], [6.232, 8.573, 10.801], [3.447, 0.871, 8.764], [8.442, 9.468, 11.979], [0.536, 9.81, 9.881], [5.649, 2.963, 11.806], [7.112, 6.147, 10.283], [7.42, 2.819, 6.583], [1.883, 1.278, 8.581], [7.272, 2.15, 16.056], [0.444, 3.66, 5.773], [4.423, 2.023, 8.199], [1.805, 4.212, 6.505], [0.62, 0.262, 8.58], [1.471, 5.032, 13.236], [3.784, 10.035, 7.903], [9.432, 7.019, 6.282], [6.34, 7.835, 6.749], [0.405, 8.485, 12.199], [9.686, 5.33, 10.006], [7.236, 9.794, 10.976], [8.883, 6.925, 12.103], [8.34, 2.939, 5.175], [7.462, 1.465, 7.516], [3.264, 6.789, 12.484], [3.942, 0.754, 10.271], [5.207, 3.41, 13.335], [8.496, 5.751, 11.054], [6.073, 7.314, 9.776], [3.541, 6.37, 6.927], [8.438, 3.956, 7.259], [6.413, 0.562, 11.663], [2.795, 9.296, 5.605], [8.056, 3.837, 13.537], [5.598, 9.187, 6.185], [10.019, 0.49, 15.09], [0.24, 7.899, 5.738], [9.348, 8.333, 12.696], [7.868, 3.075, 22.807], [1.91, 2.27, 15.348], [0.124, 8.514, 18.73], [9.044, 1.254, 21.085], [7.867, 10.076, 22.808], [4.029, 1.321, 23.304], [5.297, 1.034, 17.171], [1.364, 6.57, 24.399], [7.911, 1.323, 24.764], [10.396, 6.572, 23.006], [10.395, 3.072, 23.008], [5.0, 4.75, 19.343], [2.658, 4.821, 24.776], [1.364, 3.07, 24.4], [9.039, 8.304, 21.277], [1.308, 8.225, 20.448], [3.737, 1.366, 21.142], [7.911, 4.822, 24.762], [6.618, 3.07, 24.394], [1.26, 1.304, 20.943], [9.281, 4.821, 23.292], [2.291, 3.102, 20.675], [2.551, 6.633, 20.753], [4.997, 1.336, 19.453], [0.218, 1.32, 24.82], [9.145, 4.837, 21.111], [6.443, 1.17, 20.837], [5.472, 1.32, 24.825], [3.597, 3.023, 19.18], [4.706, 8.312, 16.946], [1.364, 10.07, 24.4], [0.217, 4.822, 24.822], [2.618, 6.574, 22.818], [5.985, 5.693, 17.918], [3.934, 1.865, 15.807], [4.613, 3.571, 16.273], [10.289, 1.12, 19.515], [10.394, 10.07, 23.009], [3.815, 6.444, 19.252], [6.504, 5.155, 20.61], [5.142, 10.07, 23.012], [6.618, 6.569, 24.393], [2.659, 1.324, 24.777], [5.471, 8.319, 24.825], [2.455, 10.063, 20.652], [9.281, 1.321, 23.292], [9.194, 9.813, 19.261], [2.616, 3.075, 22.817], [7.869, 6.574, 22.807], [8.067, 6.573, 20.742], [9.65, 6.65, 19.152], [2.659, 8.323, 24.774], [4.03, 8.32, 23.303], [3.858, 10.127, 19.214], [2.768, 8.488, 13.275], [5.471, 4.82, 24.825], [7.91, 8.322, 24.762], [0.465, 5.012, 17.253], [7.712, 9.969, 20.659], [4.092, 0.616, 12.204], [0.217, 8.319, 24.822], [5.142, 3.07, 23.012], [3.778, 8.347, 21.168], [6.618, 10.069, 24.394], [9.282, 8.32, 23.292], [0.47, 3.038, 19.246], [8.652, 4.199, 18.546], [6.745, 8.145, 20.387], [5.143, 6.57, 23.011], [4.029, 4.82, 23.304], [2.616, 10.076, 22.818], [3.66, 4.747, 21.192], [1.569, 9.922, 14.184], [7.244, 0.808, 17.22], [1.166, 10.303, 18.944], [7.899, 2.286, 12.971], [0.976, 1.191, 13.927], [4.867, 1.928, 13.988], [5.046, 8.26, 19.147], [0.599, 4.206, 14.959], [2.667, 7.657, 15.162], [9.236, 8.514, 14.299], [8.559, 1.534, 18.244], [7.655, 3.137, 20.537], [6.667, 4.232, 16.557], [3.952, 4.364, 13.329], [10.195, 8.799, 16.761], [6.575, 10.291, 18.789], [6.148, 3.02, 18.855], [7.926, 9.95, 16.21], [3.036, 8.691, 16.574], [4.384, 9.556, 13.374], [8.234, 4.534, 12.077], [2.534, 1.572, 12.931], [10.292, 4.829, 18.864], [2.022, 8.013, 17.869], [3.014, 10.457, 16.348], [1.265, 5.118, 20.162]]}, "structure_after_r2SCAN": {"cell_angstrom": [10.5, 10.5, 30.0], "elements": "O O O O O O Si O Si Si Si O O O O O Si Si Si O O O O O O Si Si Si O O O Si O O O O Si O O O O Si O O O O Si Si O O Si Si O O Si O O O O O Si Si Si Si O O O Si O O O Si O O Hf O O Hf O Hf O O O Hf O Hf O O O O Hf O Hf Hf Hf Hf O O O O O O Hf O O O Hf O Hf O O O O Hf O O Hf Hf O O O Hf O O Hf O Hf O O O Hf Hf O O O Hf Hf O O O O Hf O O O W O O W O Ho Ho O O O Ho Ho O O O O O W O O O W O O O", "tags": "10111001101101000101001001100010000101111001000010001111001111100101010121112212222122111221211121121122211112112222121221122112211122122111222111111111111111111111111111", "positions_angstrom": [[7.742, 2.295, 10.185], [5.072, 6.774, 6.472], [6.568, 3.999, 14.14], [8.941, 4.287, 14.777], [10.514, 2.414, 13.838], [7.881, 7.636, 6.135], [1.552, 8.604, 6.478], [7.763, 10.308, 9.492], [3.203, 5.893, 9.679], [4.148, 9.952, 6.31], [7.071, 1.991, 11.643], [4.492, 6.956, 9.895], [2.979, 3.093, 6.38], [2.646, 9.694, 11.575], [3.766, 5.393, 8.202], [9.77, 1.144, 8.567], [4.413, 2.364, 6.611], [2.974, 5.141, 12.433], [8.202, 1.289, 8.971], [3.209, 4.745, 10.841], [1.189, 4.68, 7.961], [5.832, 3.13, 6.303], [0.39, 0.514, 12.278], [2.469, 7.542, 7.342], [9.342, 5.638, 5.414], [9.714, 9.18, 15.423], [1.039, 9.824, 11.426], [9.357, 4.074, 5.861], [6.7, 7.83, 8.327], [0.802, 9.751, 7.341], [1.594, 6.38, 9.624], [0.252, 5.694, 8.822], [4.373, 0.968, 5.763], [9.897, 6.681, 7.822], [2.63, 5.498, 5.879], [6.345, 8.47, 10.808], [3.447, 0.871, 8.764], [8.619, 9.419, 11.816], [0.592, 9.839, 9.891], [5.612, 2.69, 12.01], [7.078, 6.024, 10.191], [7.42, 2.819, 6.583], [1.883, 1.278, 8.581], [7.564, 1.824, 15.975], [0.444, 3.66, 5.773], [4.423, 2.023, 8.199], [1.805, 4.212, 6.505], [0.62, 0.262, 8.58], [1.57, 4.876, 13.145], [3.784, 10.035, 7.903], [9.432, 7.019, 6.282], [6.34, 7.835, 6.749], [0.558, 8.381, 12.05], [9.665, 5.201, 9.925], [7.329, 9.712, 10.92], [8.958, 6.882, 11.862], [8.34, 2.939, 5.175], [7.462, 1.465, 7.516], [3.369, 6.693, 12.426], [4.005, 0.783, 10.252], [5.218, 3.281, 13.53], [8.475, 5.66, 10.946], [6.086, 7.26, 9.756], [3.541, 6.37, 6.927], [8.438, 3.956, 7.259], [6.524, 0.446, 11.663], [2.795, 9.296, 5.605], [8.114, 3.777, 13.492], [5.598, 9.187, 6.185], [10.348, 0.15, 15.233], [0.24, 7.899, 5.738], [9.499, 8.239, 12.487], [8.137, 2.146, 22.363], [2.108, 2.15, 15.407], [0.32, 7.656, 18.375], [9.314, 0.348, 20.726], [8.137, 9.147, 22.363], [4.298, 0.392, 22.86], [5.536, 0.489, 16.876], [1.633, 5.641, 23.955], [8.181, 0.394, 24.32], [10.665, 5.643, 22.561], [10.664, 2.143, 22.563], [5.285, 3.897, 18.965], [2.928, 3.892, 24.331], [1.634, 2.141, 23.956], [9.259, 7.367, 20.809], [1.538, 7.322, 20.091], [3.962, 0.457, 20.707], [8.18, 3.894, 24.318], [6.888, 2.141, 23.95], [1.501, 0.433, 20.568], [9.551, 3.892, 22.848], [2.504, 2.188, 20.226], [2.819, 5.768, 20.312], [5.278, 0.362, 19.145], [0.487, 0.392, 24.376], [9.411, 3.954, 20.576], [6.68, 0.235, 20.567], [5.741, 0.391, 24.381], [3.652, 1.968, 18.545], [4.974, 7.9, 16.622], [1.634, 9.141, 23.956], [0.486, 3.893, 24.377], [2.887, 5.645, 22.374], [6.719, 5.331, 18.154], [4.001, 1.776, 16.288], [5.099, 3.403, 16.8], [10.516, 0.271, 19.144], [10.663, 9.141, 22.564], [4.069, 5.535, 18.784], [6.723, 4.127, 20.39], [5.412, 9.142, 22.568], [6.887, 5.641, 23.949], [2.928, 0.395, 24.332], [5.74, 7.391, 24.381], [2.672, 9.142, 20.247], [9.551, 0.392, 22.848], [9.421, 9.007, 18.842], [2.886, 2.146, 22.372], [8.138, 5.646, 22.363], [8.121, 5.693, 20.209], [9.806, 5.835, 18.772], [2.928, 7.394, 24.33], [4.3, 7.391, 22.858], [4.038, 9.184, 18.732], [3.053, 8.447, 13.182], [5.74, 3.892, 24.381], [8.18, 7.393, 24.317], [0.804, 4.393, 17.139], [7.954, 9.081, 20.258], [4.18, 0.651, 12.179], [0.486, 7.39, 24.378], [5.412, 2.142, 22.568], [4.04, 7.435, 20.712], [6.888, 9.14, 23.95], [9.551, 7.392, 22.847], [0.67, 2.2, 18.884], [8.875, 3.439, 18.059], [6.905, 7.336, 20.103], [5.412, 5.641, 22.566], [4.298, 3.891, 22.859], [2.886, 9.148, 22.374], [3.962, 3.76, 20.668], [1.828, 9.824, 14.058], [7.427, 0.375, 16.99], [1.394, 9.445, 18.607], [8.016, 2.237, 12.921], [1.197, 1.05, 14.012], [4.814, 1.96, 14.353], [5.374, 7.281, 18.688], [0.738, 4.062, 14.882], [2.865, 7.693, 15.057], [9.398, 8.319, 14.078], [8.709, 0.903, 18.172], [7.908, 2.182, 20.184], [7.263, 3.968, 16.463], [4.086, 4.358, 13.352], [10.396, 8.155, 16.45], [6.791, 9.524, 18.414], [6.329, 2.095, 18.71], [8.159, 9.565, 15.975], [3.299, 8.454, 16.609], [4.631, 9.55, 13.221], [8.198, 4.528, 12.066], [2.627, 1.611, 12.917], [10.477, 4.014, 18.662], [2.274, 7.332, 17.586], [3.183, 10.239, 16.345], [1.511, 4.221, 19.906]]}, "notes_on_the_results": {"known_limit": "Where our DFT code holds a lanthanide's 4f shell in the core, it uses pslibrary's PAW files with an added f projector. That projector was set by agreement with VASP, so a repeat in VASP isn't wholly independent. "}, "run_times": ["melt and quench of 2 cells with the learned potential PET-MAD, 64 runs (170 atoms): 2,266 to 6,085 s each on 4 vCPUs (AMD EPYC, Intel Xeon).", "r²SCAN relaxation in our DFT code, 127 runs (170 atoms): 151 to 2,371 s each on 16 vCPUs (AMD EPYC, Intel Xeon).", "HSE06 single point in our DFT code, 4 runs (170 atoms): 523 to 592 s each on 16 vCPUs (AMD EPYC)."]}